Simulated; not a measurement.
{"formula": "KBrO3", "space_group": "R3m", "property": "infrared spectrum", "method": {"name": "r²SCAN, from the harmonic vibrations at Γ and the Born charges", "program": "dft", "known_error": "In our tests of r²SCAN on 200 measured infrared and Raman lines of 41 crystals, half of the frequencies were within 1.6% and nine in ten within 7%, soft ones worst, but no intensity was compared with a measurement."}, "notes": ["By symmetry, the optical modes are 3A1 + 4E, seen in both Raman and infrared spectra; and A2, seen in neither.", "Only a few kinds of bond are examined in naming a mode's motion, so it may also stretch others.", "The lines are at their harmonic, transverse frequencies. Stability away from Γ wasn't calculated. Intensities are areas, averaged over directions and for a mole of the formula as it's written. A relative one has the largest as 100, and is null where symmetry forbids the line. Brackets give the direction of the field that is absorbed. Only the main shares of the kinetic energy are given.", "The remaining notes are on the crystal's structure and ground state.", "The gap in r²SCAN is typically 20 to 30% too narrow, by our tests."], "values": {"infrared_active_lines": 7, "strongest_line_cm-1": 767, "its_intensity_km_per_mol": 1099, "total_intensity_km_per_mol": 1548, "highest_polar_longitudinal_frequency_cm-1": 840, "lines": [{"frequency_cm-1": 98, "symmetry": "A1 (∥ c)", "relative_intensity": 4, "raman_active": true, "kinetic_energy": "K 77%"}, {"frequency_cm-1": 106, "symmetry": "A2", "relative_intensity": null, "raman_active": false, "kinetic_energy": "O 100%", "motion": "turns BrO₃ groups"}, {"frequency_cm-1": 112, "symmetry": "E (⊥ c)", "relative_intensity": 11, "raman_active": true, "kinetic_energy": "K 76%"}, {"frequency_cm-1": 165, "symmetry": "E (⊥ c)", "relative_intensity": 2, "raman_active": true, "kinetic_energy": "O 93%", "motion": "turns BrO₃ groups"}, {"frequency_cm-1": 348, "symmetry": "E (⊥ c)", "relative_intensity": 8, "raman_active": true, "kinetic_energy": "O 88%", "motion": "bends BrO₃ groups"}, {"frequency_cm-1": 418, "symmetry": "A1 (∥ c)", "relative_intensity": 10, "raman_active": true, "kinetic_energy": "O 74%, Br 26%", "motion": "bends BrO₃ groups"}, {"frequency_cm-1": 767, "symmetry": "E (⊥ c)", "relative_intensity": 100, "raman_active": true, "kinetic_energy": "O 80%, Br 20%", "motion": "stretches Br–O antisymmetrically"}, {"frequency_cm-1": 800, "symmetry": "A1 (∥ c)", "relative_intensity": 7, "raman_active": true, "kinetic_energy": "O 89%", "motion": "stretches Br–O symmetrically"}]}, "structure": {"cell": {"a": 5.955, "c": 8.268}, "sites": [["K", "3a", 0, 0, 0], ["Br", "3a", 0, 0, 0.4918], ["O", "9b", 0.1468, 0.8532, 0.4081]], "relaxed_in": "r²SCAN", "starting_structure": "a measured one from the Crystallography Open Database"}, "ground_state": {"method": "r²SCAN", "program": "dft", "energy_above_hull_meV_per_atom": 145, "magnetic_order": "none"}, "notes_on_the_results": {"notes": ["The Born charges, as means over directions and each element's atoms, are 1.21 for K, 2.62 for Br and −1.28 for O. A line's dipole needn't follow from the mean Born charges, since their principal values run from 1.65 to 3.10 for Br and from −2.22 to −0.77 for O."]}, "run_times": {"this_property": ["r²SCAN DFPT Γ-point phonons, permittivity and Born charges with their ground state (5 atoms, 108 k-points, further k-points of its own for the field's response): 19 s on 4 vCPUs (AMD EPYC)."]}}